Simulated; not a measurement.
{"formula": "Pb2PaMoO6", "space_group": "C2/m", "property": "effective masses", "method": {"name": "r²SCAN+U without spin–orbit coupling or phonons, as the bare bands' conductivity masses, averaged over each edge's carriers at 300 K", "program": "The DFT code and BoltzTraP2 26.3.1", "known_error": "We have no test on magnets or on f bands, whose masses depend strongly on the functional and the U."}, "notes": ["A carrier's mass is the harmonic mean over directions.", "The distance to the next band is the least at one k-point, among the states within 0.1 eV of the edge.", "The masses are averaged over magnetic domains.", "The moments are held in their order, which a real crystal may have lost at 300 K. Another order, even of nearly the same energy, can halve or double a heavy mass.", "These masses can depend strongly on the U, and with the same U two codes differed by a quarter in one of our tests. Real carriers in such a crystal may hop as small polarons, which are left out.", "In reality an actinide's 5f bands are much changed by spin–orbit coupling and by correlation, which are left out, so the figures for any edge that is made of them are only a rough guide.", "The remaining notes are on the crystal's structure and ground state.", "Few compounds of Pa have been made, so a missing competing phase is likelier than usual.", "The ground state's two gaps alone don't show whether spin–orbit coupling has inverted the bands.", "The gap in r²SCAN+U may be too narrow, but a U on Mo or W can also open a gap in a crystal that is really a metal.", "r²SCAN+U can choose the wrong magnetic order, or give one to a crystal that really has none."], "structure": {"cell": {"a": 10.164, "b": 5.921, "c": 6.115, "beta": 125.61}, "sites": [["Pb", "4i", 0.2454, 0, 0.7087], ["Pa", "2a", 0, 0, 0], ["Mo", "2d", 0, 0.5, 0.5], ["O", "4i", 0.2497, 0, 0.1717], ["O", "8j", 0.0576, 0.2547, 0.3113]], "relaxed_in": "r²SCAN+U (U = 2.7 eV on Mo)", "starting_structure": "a calculated one from the Alexandria database"}, "values": {"electron_mass_mₑ": 0.39, "electron_masses_by_direction_mₑ": {"at 5° from the normal to the bc plane": 0.26, "along b": 0.4, "at 5° from c": 0.72}, "electron_density_of_states_mass_mₑ": 0.41, "effective_density_of_conduction_states_at_300_K_per_cm3": 6.6e+18, "distance_to_the_next_conduction_band_of_its_spin_eV": 0.56, "hole_mass_mₑ": 2.5, "hole_masses_by_direction_mₑ": {"at 14° from a": 1.4, "along b": 3.7, "at 14° from the normal to the ab plane": 4.7}, "hole_density_of_states_mass_mₑ": 4.0, "effective_density_of_valence_states_at_300_K_per_cm3": 2e+20, "distance_to_the_next_valence_band_of_its_spin_eV": 0.18}, "ground_state": {"method": "r²SCAN+U", "program": "dft", "energy_above_hull_meV_per_atom": 39, "magnetic_order": "antiferromagnetic"}, "notes_on_the_results": {"notes": ["The magnetic cell is twice as large as the crystal's primitive cell. That folds the bands, so the next band can be the same one, brought from another wavevector."]}, "run_times": {"this_property": ["r²SCAN+U single point with band energies, 5 runs (20 atoms, 150 k-points, spin-polarised): from 99 s (bands at 296 k-points) to 3.9 min (bands at 320 k-points) on 16 vCPUs, summing to 13 min.", "BoltzTraP2, band interpolation and Boltzmann transport (20 atoms, 8 bands, 628 irreducible k-points): 11 s on 4 vCPUs (AMD EPYC).", "Together these used 3.5 vCPU-hours."]}}